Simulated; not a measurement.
{"material": "amorphous SiO₂/largely crystalline HfO₂ with an oxide layer of 50% Ag and 50% Sr, at 10.9×10¹⁴ cations/cm²", "family": "thinner and thicker dipole layers between amorphous silica and largely crystalline hafnia", "design": {"dopant": "Ag", "codopant": "Sr", "share": 50, "cations": 12}, "added_cations_1e14_per_cm2": {"Ag": 5.44, "Sr": 5.44}, "method": "Learned potentials made this structure. NEP89 quenched the two films, and PET-MAD relaxed them, and then, with every mass set to 25 u, melted the middle of the stack at 5000 K, held it at 3200 K for 4.5 ps, cooled it to 1400 K in 9 ps and then to 100 K, and relaxed it. r²SCAN at 500 eV (PAW, Γ point, dipole correction) then relaxed it for up to 12 steps, towards 0.12 eV/Å. Atoms tagged 0 stayed where the potentials put them, and those tagged 2 moved as one body. The undoped stacks' and crystalline oxides' values were calculated beforehand in the DFT code, with the same PAW files. A threshold shift is the vacuum step of a blank, which is the same stack with a layer of HfO₂, less this stack's. The blank's layer has as many cations as this one. What HSE06 adds to the blank is taken from a blank with eight. No cell was tested for whether bonds still join the silica to the hafnia.", "check_against_measurements": "At this dose the method failed its check. With La, Al and Y, mean shifts from the blank were 0.37 V off, where predicting no shift gives 0.29, though the three came out in the measured order. From the stack with no layer, which wasn't the check's zero, they were 0.20 V off. The measured values were interpolated or scaled from other doses, and the other elements and quantities are unchecked at this one. No measured shift was compared for Ag. Measured with Sr alone, in other stacks: the most negative of five caps of unknown dose (Kirsch et al., Applied Physics Letters, 2008), whose shifts were 0.25 to 0.6 V in size (Sivasubramani et al., VLSI Symposium 2007).", "limits": "There is no silicon channel, gate metal or fixed charge, and the layer was put at the interface by hand. The potentials have no explicit long-range electrostatics. PET-MAD's energies favour large dipoles more than r²SCAN's do, so it probably exaggerates differences between layers. The slab's free faces can set its gap. The melt's height is fixed by an assumed volume for each oxide, which the added thickness mostly repeats.", "note": "This is one small glass. Its step scatters from glass to glass by 0.6 to 1.2 V, depending on the layer, so only the mean of many is a prediction. A state's shares are as the DFT code divides it among the atoms, and another division would give other shares.", "zero_of_the_shifts": "The blank only adds HfO₂ to HfO₂, which should shift nothing, yet its vacuum step lies 0.41 ± 0.05 V from that of the stack with no layer, for an unknown cause. So the zero of these shifts is unsure by about that much, and those from the blank were mostly more negative than the measured ones.", "threshold_shift_of_all_cells_V": {"mean": -1.502, "standard_error": 0.084, "cells": 121, "mean_from_the_stack_with_no_layer": -1.075}, "left_out_of_the_mean_because": "the gap was under 0.2 eV", "r2SCAN": {"vacuum_step_hafnia_less_silica_eV": -0.38, "slab_gap_eV": 0.094, "highest_filled_state_shares": {"O": 0.5, "Si": 0.05, "Hf": 0.01, "Sr": 0.01, "Ag": 0.43}, "lowest_empty_state_shares": {"O": 0.41, "Si": 0.12, "Hf": 0.0, "Sr": 0.0, "Ag": 0.46}, "threshold_shift_V": -1.543, "largest_force_left_eV_per_angstrom": 0.059, "dopants": {"Ag": {"effective_coordination_number": 2.28, "oxygen_bond_angstrom": 2.153, "share_of_its_oxygens_on_Si": 0.82, "share_of_its_oxygens_on_Hf": 0.18}, "Sr": {"effective_coordination_number": 5.41, "oxygen_bond_angstrom": 2.522, "share_of_its_oxygens_on_Si": 0.26, "share_of_its_oxygens_on_Hf": 0.81}}, "Si_O_Si_bridges": 42, "oxygens_on_one_Si": 11, "O_O_bonds": 0}, "structure_from_the_learned_potentials": {"cell_angstrom": [10.5, 10.5, 30.0], "elements": "O O O O O O Si O Si Si Si O O O O O Si Si Si O O O O O O Si Si Si O O O Si O O O O Si O O O O Si O O O O Si Si O O Si Si O O Si O O O O O Si Si Si Si O O O Si O O O Si O O Hf O O Hf Hf Hf O O O Hf O O O O Hf O O O Hf O O Hf O O O O Hf O Hf O O Hf O O O O O O Hf Hf Hf O Hf Hf O O O Hf Hf O Hf O O O Hf O Hf O O O O O O O O Hf Hf O O Hf Sr O O Ag Sr O Ag Sr O Sr O Ag O Ag Sr O O Ag Sr O Ag", "tags": "010001100100101110101101100111011110100001101111011100001100000110101010222211121121122122122121222111221222211122111111122211121211212121222211111111111111111111111", "positions_angstrom": [[2.609, 7.785, 8.306], [6.926, 7.284, 12.469], [5.663, 5.964, 8.523], [4.306, 8.141, 6.358], [8.296, 1.01, 6.194], [3.173, 6.082, 17.182], [1.966, 5.89, 16.071], [8.242, 5.737, 7.518], [5.286, 4.387, 8.457], [10.401, 5.021, 11.836], [10.488, 8.053, 6.472], [6.395, 3.799, 7.448], [3.568, 0.728, 12.86], [2.153, 3.563, 5.738], [5.44, 3.601, 9.831], [1.347, 9.912, 9.286], [2.598, 5.596, 13.222], [8.825, 5.439, 6.032], [1.303, 8.291, 9.098], [3.838, 4.085, 7.795], [4.826, 0.693, 10.504], [3.244, 6.649, 12.154], [0.274, 1.742, 6.028], [2.81, 6.295, 14.695], [8.43, 1.526, 12.423], [6.728, 1.001, 6.525], [0.624, 3.317, 6.272], [6.816, 8.752, 13.217], [7.629, 6.892, 9.884], [9.792, 0.016, 10.788], [6.477, 1.127, 8.153], [5.848, 0.224, 9.34], [1.336, 7.693, 10.603], [7.203, 10.476, 10.313], [9.101, 2.755, 14.872], [6.797, 8.0, 7.542], [0.035, 3.413, 9.342], [1.538, 8.068, 5.954], [9.853, 0.628, 8.222], [2.889, 5.972, 6.283], [6.051, 10.086, 6.101], [2.438, 8.033, 11.795], [0.853, 2.012, 9.874], [4.785, 4.361, 5.378], [5.619, 9.638, 12.611], [0.535, 4.596, 10.394], [4.352, 10.329, 11.823], [0.223, 0.538, 9.559], [9.567, 6.902, 5.734], [9.68, 3.721, 12.459], [8.329, 0.202, 11.467], [7.686, 6.276, 11.414], [9.976, 4.324, 5.702], [4.895, 9.647, 8.422], [7.15, 6.618, 8.335], [6.222, 2.207, 5.541], [1.751, 8.616, 13.123], [8.989, 3.16, 9.419], [7.487, 4.775, 5.269], [0.604, 3.731, 7.826], [3.409, 4.463, 6.261], [5.507, 8.925, 7.104], [6.265, 3.812, 5.827], [9.53, 2.372, 13.37], [3.516, 9.076, 11.201], [0.049, 7.833, 8.124], [1.012, 5.538, 12.872], [2.859, 7.511, 6.722], [9.287, 6.228, 11.78], [9.984, 9.557, 6.123], [8.259, 4.647, 18.774], [9.77, 0.587, 6.615], [8.846, 3.594, 22.717], [1.853, 8.845, 22.724], [7.097, 10.259, 23.202], [3.597, 1.199, 24.731], [7.246, 0.61, 17.153], [10.48, 1.005, 18.516], [2.03, 3.306, 20.628], [5.348, 2.346, 24.305], [6.624, 7.511, 17.563], [3.8, 2.348, 20.504], [3.602, 8.89, 24.682], [8.628, 3.62, 20.582], [4.41, 9.75, 16.385], [1.85, 6.123, 22.914], [7.099, 6.45, 24.727], [1.582, 6.976, 19.757], [7.098, 5.009, 23.201], [1.849, 3.595, 22.72], [8.9, 2.012, 19.404], [5.351, 3.592, 22.718], [3.598, 10.258, 23.206], [6.891, 7.67, 20.612], [8.848, 8.843, 22.721], [6.215, 9.446, 16.852], [0.1, 6.449, 24.729], [5.347, 0.872, 22.917], [7.099, 1.2, 24.727], [6.017, 4.278, 15.285], [0.723, 2.452, 15.788], [2.187, 4.302, 18.958], [8.847, 2.346, 24.302], [3.6, 3.641, 24.676], [0.75, 6.852, 16.458], [1.851, 7.594, 24.307], [1.849, 0.873, 22.916], [0.098, 1.201, 24.729], [3.6, 6.448, 24.727], [5.325, 5.238, 19.044], [5.818, 2.405, 18.698], [3.613, 4.891, 21.08], [0.098, 10.26, 23.205], [3.599, 5.009, 23.201], [8.768, 8.793, 20.535], [9.058, 7.278, 19.244], [5.376, 3.543, 20.417], [3.325, 5.949, 19.249], [7.104, 4.952, 21.058], [3.984, 7.784, 19.836], [8.907, 10.042, 18.965], [5.349, 7.595, 24.303], [1.849, 2.346, 24.305], [0.098, 8.891, 24.68], [5.304, 8.988, 20.601], [3.558, 9.999, 21.078], [1.282, 1.71, 19.781], [8.848, 0.87, 22.914], [1.913, 8.835, 20.38], [5.347, 8.843, 22.718], [7.128, 0.971, 19.329], [7.159, 10.16, 21.042], [5.349, 6.121, 22.912], [0.037, 4.339, 20.942], [7.096, 8.892, 24.677], [6.98, 2.364, 20.926], [7.099, 3.643, 24.679], [5.652, 9.996, 18.893], [0.096, 3.642, 24.676], [0.098, 5.01, 23.202], [8.849, 7.595, 24.306], [8.849, 6.122, 22.915], [10.35, 2.814, 17.52], [7.127, 6.294, 19.171], [7.582, 3.048, 16.738], [0.334, 0.469, 16.542], [8.185, 9.499, 12.615], [6.622, 4.483, 13.232], [2.582, 10.255, 14.848], [1.373, 4.404, 15.863], [10.185, 8.723, 12.975], [3.574, 1.02, 18.323], [0.093, 9.558, 21.098], [5.196, 6.407, 15.814], [0.496, 1.713, 13.677], [2.105, 2.223, 12.021], [3.278, 4.151, 13.226], [4.437, 3.809, 11.572], [10.093, 8.658, 17.232], [2.639, 1.889, 16.06], [6.755, 8.636, 14.824], [4.24, 3.133, 15.472], [0.084, 5.305, 18.425], [1.428, 9.777, 18.724], [7.5, 3.919, 10.755]]}, "structure_after_r2SCAN": {"cell_angstrom": [10.5, 10.5, 30.0], "elements": "O O O O O O Si O Si Si Si O O O O O Si Si Si O O O O O O Si Si Si O O O Si O O O O Si O O O O Si O O O O Si Si O O Si Si O O Si O O O O O Si Si Si Si O O O Si O O O Si O O Hf O O Hf Hf Hf O O O Hf O O O O Hf O O O Hf O O Hf O O O O Hf O Hf O O Hf O O O O O O Hf Hf Hf O Hf Hf O O O Hf Hf O Hf O O O Hf O Hf O O O O O O O O Hf Hf O O Hf Sr O O Ag Sr O Ag Sr O Sr O Ag O Ag Sr O O Ag Sr O Ag", "tags": "010001100100101110101101100111011110100001101111011100001100000110101010222211121121122122122121222111221222211122111111122211121211212121222211111111111111111111111", "positions_angstrom": [[2.609, 7.785, 8.306], [6.797, 7.166, 12.456], [5.663, 5.964, 8.523], [4.306, 8.141, 6.358], [8.296, 1.01, 6.194], [2.535, 5.924, 16.941], [1.494, 5.641, 15.721], [8.242, 5.737, 7.518], [5.286, 4.387, 8.457], [10.242, 4.92, 11.728], [10.488, 8.053, 6.472], [6.395, 3.799, 7.448], [3.476, 0.524, 12.833], [2.153, 3.563, 5.738], [5.433, 3.537, 9.806], [1.39, 9.917, 9.265], [2.437, 5.373, 13.027], [8.825, 5.439, 6.032], [1.303, 8.296, 9.075], [3.838, 4.085, 7.795], [4.873, 0.618, 10.547], [3.153, 6.387, 11.968], [0.274, 1.742, 6.028], [2.568, 6.037, 14.496], [8.186, 1.4, 12.155], [6.728, 1.001, 6.525], [0.624, 3.317, 6.272], [6.876, 8.676, 13.165], [7.604, 6.904, 9.875], [9.798, -0.081, 10.721], [6.477, 1.127, 8.153], [5.842, 0.179, 9.315], [1.312, 7.646, 10.547], [7.199, 10.234, 10.152], [8.8, 2.602, 14.578], [6.797, 8.0, 7.542], [-0.025, 3.384, 9.287], [1.538, 8.068, 5.954], [9.853, 0.628, 8.222], [2.889, 5.972, 6.283], [6.051, 10.086, 6.101], [2.471, 7.862, 11.703], [0.789, 2.006, 9.869], [4.785, 4.361, 5.378], [5.666, 9.585, 12.634], [0.429, 4.599, 10.302], [4.368, 10.189, 11.826], [0.234, 0.507, 9.537], [9.567, 6.902, 5.734], [9.424, 3.618, 12.219], [8.295, 0.02, 11.301], [7.596, 6.259, 11.366], [9.976, 4.324, 5.702], [4.895, 9.647, 8.422], [7.15, 6.618, 8.335], [6.222, 2.207, 5.541], [1.755, 8.387, 13.027], [8.919, 3.169, 9.338], [7.487, 4.775, 5.269], [0.604, 3.731, 7.826], [3.409, 4.463, 6.261], [5.507, 8.925, 7.104], [6.265, 3.812, 5.827], [9.273, 2.237, 13.101], [3.623, 8.876, 11.188], [0.049, 7.833, 8.124], [0.843, 5.377, 12.77], [2.859, 7.511, 6.722], [9.166, 6.159, 11.768], [9.984, 9.557, 6.123], [7.822, 4.359, 18.389], [9.77, 0.587, 6.615], [8.323, 3.374, 22.291], [1.33, 8.625, 22.298], [6.573, 10.039, 22.776], [3.073, 0.979, 24.305], [6.752, 0.515, 16.773], [9.998, 0.659, 18.16], [1.494, 3.045, 20.235], [4.825, 2.126, 23.879], [6.415, 7.287, 17.232], [3.3, 2.145, 20.187], [3.079, 8.67, 24.256], [8.142, 3.337, 20.187], [4.297, 8.873, 15.742], [1.326, 5.903, 22.488], [6.576, 6.23, 24.3], [1.086, 6.716, 19.513], [6.575, 4.789, 22.774], [1.326, 3.376, 22.293], [8.446, 1.68, 19.085], [4.828, 3.372, 22.292], [3.074, 10.038, 22.779], [6.382, 7.442, 20.217], [8.325, 8.623, 22.294], [5.984, 9.177, 16.545], [-0.423, 6.23, 24.302], [4.824, 0.652, 22.49], [6.576, 0.98, 24.3], [5.56, 4.112, 15.046], [0.36, 2.159, 15.52], [1.703, 4.049, 18.583], [8.324, 2.127, 23.876], [3.076, 3.421, 24.25], [0.192, 6.545, 15.929], [1.327, 7.374, 23.88], [1.326, 0.653, 22.49], [-0.425, 0.981, 24.303], [3.077, 6.228, 24.301], [4.843, 5.088, 18.592], [5.262, 2.212, 18.304], [3.126, 4.665, 20.677], [-0.425, 10.04, 22.778], [3.076, 4.789, 22.774], [8.255, 8.566, 20.121], [8.625, 6.992, 18.952], [4.863, 3.348, 20.017], [2.806, 5.741, 18.96], [6.609, 4.71, 20.625], [3.483, 7.613, 19.323], [8.338, 9.722, 18.454], [4.826, 7.375, 23.876], [1.325, 2.126, 23.878], [-0.426, 8.671, 24.254], [4.805, 8.75, 20.185], [3.046, 9.784, 20.614], [0.832, 1.413, 19.374], [8.325, 0.65, 22.488], [1.391, 8.61, 19.996], [4.824, 8.624, 22.291], [6.615, 0.764, 18.92], [6.637, 9.939, 20.597], [4.826, 5.901, 22.486], [-0.463, 4.068, 20.503], [6.573, 8.672, 24.25], [6.449, 2.14, 20.494], [6.575, 3.423, 24.252], [5.16, 9.764, 18.445], [-0.428, 3.422, 24.249], [-0.425, 4.79, 22.775], [8.326, 7.375, 23.879], [8.326, 5.902, 22.488], [9.914, 2.512, 17.188], [6.713, 6.02, 18.855], [7.224, 2.86, 16.412], [-0.102, 0.192, 16.138], [8.219, 9.298, 12.409], [6.266, 4.478, 13.11], [2.374, 9.903, 14.777], [1.076, 4.101, 15.48], [10.18, 8.45, 12.839], [3.065, 0.79, 18.233], [-0.437, 9.41, 20.627], [4.663, 6.222, 15.894], [0.218, 1.552, 13.369], [1.996, 1.946, 11.956], [3.024, 3.88, 12.99], [4.335, 3.618, 11.475], [9.442, 8.37, 16.648], [2.293, 1.58, 15.873], [7.086, 8.621, 14.742], [3.841, 2.895, 15.304], [-0.376, 5.12, 18.119], [0.9, 9.462, 18.279], [7.415, 3.846, 10.693]]}, "run_times": ["melt and quench of 2 cells with the learned potential PET-MAD, 64 runs (165 atoms): 2,866 to 7,043 s each on 4 vCPUs (AMD EPYC, Intel Xeon).", "r²SCAN relaxation, 124 runs (165 atoms): 115 to 1,288 s each on 16 vCPUs (AMD EPYC, Intel Xeon).", "HSE06 single point, 4 runs (165 atoms): 513 to 999 s each on 16 vCPUs (AMD EPYC, Intel Xeon)."]}